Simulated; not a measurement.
{"material": "amorphous Hf₈₅Ti₁₅ oxide", "family": "amorphous high-κ oxides", "design": {"base": "Hf", "second": "Ti", "second_percent": 15, "third": null, "third_percent": 0, "fourth": null, "fourth_percent": 0, "nitrogen": 0}, "nominal_atomic_percent": {"Hf": 28.33, "O": 66.67, "Ti": 5.0}, "method": "The learned potential PET-MAD-S 1.6 cooled 6 melts of about 99 atoms (starting temperature 4100 to 4300 K) at 90 to 96 K/ps, with its pressure corrected to DFT's, to 45% of their starting temperature, and then to 300 K in a few ps. r²SCAN+rVV10 then relaxed each glass's atoms and volume at 0 K. Springs kept the hot anions from pairing. So fast a quench leaves more disorder than a real glass has, and the composition may really crystallise or unmix. VASP then calculated the cells in r²SCAN+rVV10 at one k-point, without spin. A cell counts as relaxed if no force is over 0.15 eV/Å. A learned potential proposes how the ions follow a strain or a field, and directions in which it slides are pinned. That can leave one cell's modulus a fifth too high. The moduli are Voigt's averages, an upper bound. Neighbours are counted within 1.32 times the cation's usual distance to its three nearest anions, and their means are over the cations. The mean bond length averages each kind of bond's median. The formation energy is from the elements' crystals and molecules, whose runs had their own cutoff and k-meshes, with no correction. The electrons' responses are plain r²SCAN's. The spectrum is of independent electrons on a finer mesh, with the empty bands raised by HSE06's shift. Tauc's line is fitted where α is 30,000 to 200,000 per cm, and no gap is given where it ends well below the cells' lowest transitions. The index is at 633 nm, from ε∞ in a finite field, with that spectrum's dispersion.", "check_against_measurements": {"summary": "Against measurements on dense films and bulk glasses of oxides and oxynitrides, this method's mean error, and its root-mean-square error in a change, were: density 1% low and 5% (45 cases); Young's modulus 18% low and 21% (29 cases); index 1% high and 3% (34 cases); dielectric constant κ 3% low and 37% (76 cases); Tauc gap 13% low and 23% (31 cases, and 1 with no value). Over amorphous materials of all sorts, they were 1% high and 2% for 50 bond lengths, and 1% high and 13% for 53 coordination numbers. No formation energy or thermal conductivity was compared.", "properties": {"density": {"bar": "met", "least_change_taken_as_resolved": "12%"}, "Young's modulus": {"bar": "missed, with an error in a change of 21% (23% among films), against a bar of 11% and 64% for predicting no change", "least_change_taken_as_resolved": "26%"}, "refractive index": {"bar": "missed, with an error in a change of 4.1% among films, against a bar of 3.5% and 19% for predicting no change", "least_change_taken_as_resolved": "7%"}, "dielectric constant κ": {"bar": "missed, with an error in a change of 37% (45% among films), against a bar of 15% and 90% for predicting no change", "least_change_taken_as_resolved": "57%"}, "Tauc gap": {"bar": "missed, with an error in a change of 23%, against a bar of 9% and 39% for predicting no change", "least_change_taken_as_resolved": "26%"}, "mean bond length": {"bar": "missed, with an error in a change of 2.7% among films, against a bar of 2% and 22% for predicting no change", "least_change_taken_as_resolved": "4%"}, "mean coordination number": {"bar": "missed, with an error in a change of 13% (15% among films), against a bar of 10% and 69% for predicting no change", "least_change_taken_as_resolved": "17%"}}}, "density_g_per_cm3": {"mean": 8.782, "standard_error": 0.108, "cells": 6}, "youngs_modulus_gpa": {"mean": 154.048, "standard_error": 5.521, "cells": 6}, "refractive_index": {"mean": 2.132, "standard_error": 0.018, "cells": 4}, "static_dielectric_constant": {"mean": 20.201, "standard_error": 1.315, "cells": 4}, "tauc_gap_ev": {"mean": 4.396, "standard_error": 0.094, "cells": 4}, "mean_coordination": {"mean": 6.374, "standard_error": 0.052, "cells": 6}, "mean_bond_length_angstrom": {"mean": 2.086, "standard_error": 0.004, "cells": 6}, "formation_energy_ev_per_atom": {"mean": -3.675, "standard_error": 0.004, "cells": 6}, "reuss_lower_bound_on_youngs_modulus_gpa": 141.898, "neighbours": {"Hf": {"O": {"number": 6.536, "median_distance_angstrom": 2.11}}, "O": {"Hf": {"number": 2.773, "median_distance_angstrom": 2.11}, "Ti": {"number": 0.414, "median_distance_angstrom": 1.925}}, "Ti": {"O": {"number": 5.467, "median_distance_angstrom": 1.925}}}, "spectrum": {"note": "Near and below the gap it includes the defect states that so fast a quench leaves.", "photon_energy_ev": [3.4, 3.9, 4.4, 4.9, 5.4, 5.9, 6.4, 6.9, 7.4], "epsilon_2": [0.0, 0.0, 0.013, 0.203, 0.798, 1.436, 1.965, 2.725, 3.922]}, "notes_on_the_results": {"remarks": ["HSE06's highest filled and lowest empty levels at Γ, which may be a defect's, lie 4.30, 4.86, 4.31, 4.25 eV apart in the cells. It puts the six levels on each side of the gap 1.25 eV further apart, on average, than r²SCAN does.", "Tauc's line is fitted to the cells' mean r²SCAN spectrum of independent electrons, raised by that much, where α is 30,000 to 200,000 cm⁻¹. α first reaches 10,000 cm⁻¹ at 4.70 eV and 100,000 cm⁻¹ at 5.50 eV.", "The cells' own indices are 2.103, 2.100, 2.171, 2.152, and those cells' mean density is 8.694 g/cm³."]}, "run_times": ["melt and quench on the learned potential PET-MAD-S 1.6 (with VASP's single points, to correct its pressure), 6 runs (99 atoms): 3,629 to 7,085 s each on 4 vCPUs (AMD EPYC, Intel Xeon).", "r²SCAN+rVV10 relaxation in VASP, 6 runs (99 atoms): 315 to 1,862 s each on 16 vCPUs (AMD EPYC, Intel Xeon).", "r²SCAN response to a field in VASP, 4 runs (99 atoms): 804 to 1,832 s each on 16 vCPUs (AMD EPYC, Intel Xeon).", "r²SCAN+rVV10 force constants in VASP, 4 runs (99 atoms): 613 to 1,265 s each on 16 vCPUs (AMD EPYC, Intel Xeon).", "r²SCAN+rVV10 elastic constants in VASP, 6 runs (99 atoms): 1,036 to 2,099 s each on 16 vCPUs (AMD EPYC, Intel Xeon).", "HSE06 levels in VASP, 4 runs (99 atoms): 167 to 254 s each on 16 vCPUs (AMD EPYC, Intel Xeon).", "r²SCAN optical spectrum in VASP, 4 runs (99 atoms): 536 to 884 s each on 16 vCPUs (AMD EPYC, Intel Xeon)."]}